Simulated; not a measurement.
{"formula": "TlCeHgTe3", "space_group": "Cmcm", "property": "Bader charges", "method": {"name": "r²SCAN+rVV10, with Bader's analysis of the density", "program": "our DFT code", "known_error": "In our tests on over 100 crystals, our DFT code's and VASP's mean charges of an element differed by 0.01 e in the median, and by about 0.3 e at most, in perchlorates, where our DFT code's match a calculation with all the electrons."}, "notes": ["Sites are numbered by element in the order of the structure's list, and are given only where an element's atoms differ by 0.05 e or more.", "A Bader charge is not an oxidation state: in a salt it's usually smaller, and in an alloy it also counts how the atoms share the space.", "Our own script averages the atoms' charges, and gives any maximum of the density on a bond between two like atoms of a non-metal or metalloid to those atoms.", "The values leave out spin–orbit coupling.", "The remaining notes are on the crystal's structure and ground state.", "r²SCAN leaves the 4f electron of trivalent Ce at the Fermi level, which can make an insulator a metal. A partly filled 4f shell has several states in r²SCAN, and a calculation can end in one that is up to 0.1 eV per atom above the lowest.", "r²SCAN+rVV10 can choose the wrong magnetic order, or give one to a crystal that really has none."], "caution": "The crystal's structure or ground state is in some doubt; see the notes after the results.", "structure": {"cell": {"a": 4.533, "b": 15.134, "c": 11.839}, "sites": [["Tl", "4c", 0, 0.2408, 0.25], ["Ce", "4a", 0, 0, 0], ["Hg", "4c", 0, 0.5351, 0.25], ["Te", "4c", 0, 0.9154, 0.25], ["Te", "8f", 0, 0.357, 0.5567]], "relaxed_in": "r²SCAN+rVV10", "starting_structure": "a calculated one from the Open Quantum Materials Database"}, "values": {"mean_charges_e": {"Tl": 0.53, "Ce": 1.68, "Hg": -0.02, "Te": -0.73}, "charges_of_unlike_sites_e": {"Te1": -0.67, "Te2": -0.76}, "mean_basin_volumes_Å3": {"Tl": 31.4, "Ce": 22.4, "Hg": 26.1, "Te": 41.0}}, "ground_state": {"method": "r²SCAN+rVV10", "program": "our DFT code", "energy_above_hull_meV_per_atom": 0, "magnetic_order": "antiferromagnetic"}, "notes_on_the_results": {"notes": ["The remaining notes are on the crystal's structure and ground state.", "Beside the open 4f shell of trivalent Ce, the gap in r²SCAN+rVV10 usually opens at the 4f levels, and one of this size was typically a third of HSE06's in our tests."]}, "run_times": {"this_property": ["Our DFT code, r²SCAN+rVV10 single point with Bader charges (24 atoms, 48 k-points, spin-polarised): 4.5 min on 16 vCPUs (Intel Xeon)."]}}